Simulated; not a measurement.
{"material": "amorphous SiO₂/largely crystalline HfO₂ with an oxide layer of 50% Hg and 50% La", "family": "dipole layers between amorphous silica and largely crystalline hafnia", "design": {"dopant": "La", "codopant": "Hg", "share": 50}, "added_cations_1e14_per_cm2": {"Hg": 3.63, "La": 3.63}, "method": "Learned potentials made this structure. NEP89 quenched the two films, and PET-MAD relaxed them, and then, with every mass set to 25 u, melted the middle of the stack at 5000 K, held it at 3200 K for 4.5 ps, cooled it to 1400 K in 9 ps and then to 100 K, and relaxed it. r²SCAN at 500 eV (PAW, Γ point, dipole correction) then relaxed it for up to 12 steps, towards 0.12 eV/Å. Atoms tagged 0 stayed where the potentials put them, and those tagged 2 moved as one body. The undoped stacks' and crystalline oxides' values were calculated beforehand in the DFT code, with the same PAW files. A threshold shift is the vacuum step of a blank, which is the same stack with a layer of HfO₂, less this stack's.", "check_against_measurements": "This method missed its check: for six elements, differences between mean shifts were 0.32 V off, where 0.25 was allowed and predicting no change gives 0.44. That supports a large change's direction, and not its size. The other quantities are unchecked. No measured shift was compared for Hg.", "limits": "There is no silicon channel, gate metal or fixed charge, and the layer was put at the interface by hand. The potentials have no explicit long-range electrostatics. PET-MAD's energies favour large dipoles more than r²SCAN's do, so it probably exaggerates differences between layers. The slab's free faces can set its gap. The melt's height is fixed by an assumed volume for each oxide, which the added thickness mostly repeats.", "note": "This is one small glass. Its step scatters from glass to glass by 0.6 to 1.2 V, depending on the layer, so only the mean of many is a prediction. A state's shares are as the DFT code divides it among the atoms, and another division would give other shares.", "zero_of_the_shifts": "The blank only adds HfO₂ to HfO₂, which should shift nothing, yet its vacuum step lies 0.26 ± 0.05 V from that of the stack with no layer, for an unknown cause. So the zero of these shifts is unsure by about that much, and those from the blank were mostly more negative than the measured ones.", "r2SCAN": {"vacuum_step_hafnia_less_silica_eV": -0.268, "slab_gap_eV": 0.274, "highest_filled_state_shares": {"O": 0.95, "Si": 0.0, "Hf": 0.05, "Hg": 0.0, "La": 0.0}, "lowest_empty_state_shares": {"O": 0.68, "Si": 0.01, "Hf": 0.02, "Hg": 0.27, "La": 0.02}, "threshold_shift_V": -1.355, "largest_force_left_eV_per_angstrom": 0.614, "dopants": {"Hg": {"effective_coordination_number": 3.67, "oxygen_bond_angstrom": 2.367, "share_of_its_oxygens_on_Si": 0.64, "share_of_its_oxygens_on_Hf": 0.21}, "La": {"effective_coordination_number": 5.26, "oxygen_bond_angstrom": 2.426, "share_of_its_oxygens_on_Si": 0.5, "share_of_its_oxygens_on_Hf": 0.7}}, "Si_O_Si_bridges": 40, "oxygens_on_one_Si": 16, "O_O_bonds": 0}, "structure_from_the_learned_potentials": {"cell_angstrom": [10.5, 10.5, 29.0], "elements": "O Si O Si O O O Si Si Si Si O O O O O O O Si O O O O O O O O Si Si O O O Si Si Si Si O O O O O Si O Si Si O O Si O O O Si Si Si O O Si O O O O O O O O O O Si Si O O Si O O O O Hf O Hf O Hf O O O O O O O Hf O O O O Hf O Hf Hf Hf Hf Hf O O O O O O O O Hf Hf O O O O O O O O Hf Hf O O Hf O Hf O O Hf O Hf O Hf O O Hf O Hf O Hf Hf O Hf O O O Hg O O O O Hg La O O Hg O O La Hg O La La", "tags": "111000110111011110001100110111010010110011110001111000000001000001000001122112111111121221121221221122221211112111222112122222222112112122121122111111111111111111", "positions_angstrom": [[5.382, 5.179, 11.222], [2.972, 2.783, 13.806], [6.506, 2.832, 9.752], [8.991, 2.382, 6.291], [5.299, 9.043, 7.19], [9.316, 6.219, 5.205], [3.489, 9.407, 13.146], [8.864, 2.468, 16.891], [4.609, 7.704, 7.773], [1.855, 2.9, 10.94], [6.383, 6.592, 19.033], [1.76, 9.857, 9.689], [9.418, 9.768, 7.553], [8.957, 1.669, 12.721], [7.001, 5.414, 9.508], [1.493, 8.323, 11.863], [3.843, 5.634, 9.37], [3.86, 3.095, 8.078], [1.38, 1.75, 6.65], [6.755, 5.609, 5.198], [2.418, 3.399, 12.36], [4.978, 7.709, 9.4], [10.026, 8.776, 5.204], [5.055, 3.831, 5.939], [7.803, 6.807, 19.722], [8.593, 1.216, 10.03], [8.08, 2.36, 7.645], [2.89, 7.966, 12.718], [6.648, 4.282, 10.609], [10.075, 3.231, 17.655], [10.437, 7.407, 7.403], [9.546, 5.76, 17.833], [5.292, 5.45, 5.871], [2.692, 6.386, 6.222], [2.551, 0.686, 9.28], [8.342, 5.941, 8.831], [3.887, 7.233, 11.651], [9.63, 5.497, 9.693], [0.071, 2.704, 6.564], [8.96, 0.892, 5.587], [2.057, 3.963, 9.74], [0.768, 9.298, 10.812], [0.274, 2.512, 10.956], [9.614, 1.424, 11.297], [9.948, 10.167, 6.054], [8.339, 5.241, 7.39], [8.464, 3.611, 5.372], [7.424, 1.682, 8.98], [7.661, 4.066, 11.804], [10.46, 10.485, 11.592], [7.62, 7.607, 16.36], [4.161, 2.634, 6.556], [5.199, 0.071, 7.705], [8.218, 5.172, 5.771], [0.951, 0.298, 6.052], [2.693, 2.35, 5.885], [10.4, 7.28, 5.772], [2.547, 5.174, 7.315], [3.906, 0.121, 8.684], [10.184, 8.516, 9.897], [8.208, 7.57, 8.672], [5.4, 6.366, 7.238], [3.919, 6.022, 5.188], [6.625, 0.3, 8.413], [1.715, 1.569, 8.214], [2.742, 1.575, 10.597], [4.995, 1.237, 6.579], [9.597, 8.398, 8.402], [3.162, 4.442, 8.643], [3.12, 7.67, 7.116], [1.366, 6.71, 5.37], [4.635, 6.463, 10.472], [5.606, 7.866, 18.369], [1.709, 9.757, 23.808], [1.71, 6.259, 23.812], [0.031, 6.297, 20.154], [3.479, 4.472, 19.779], [1.707, 2.757, 23.808], [3.476, 0.114, 14.709], [4.858, 9.954, 15.855], [4.145, 1.002, 19.551], [2.772, 6.421, 19.761], [5.226, 9.811, 20.191], [5.274, 6.142, 20.158], [2.803, 1.146, 17.776], [4.114, 4.51, 21.799], [2.819, 9.83, 19.532], [9.363, 4.515, 21.797], [2.86, 8.008, 23.384], [8.161, 9.607, 19.223], [2.847, 7.962, 17.801], [9.367, 8.007, 21.799], [8.306, 10.108, 15.197], [2.856, 1.008, 23.381], [6.634, 1.01, 21.995], [7.906, 5.676, 16.353], [0.274, 9.757, 22.279], [5.524, 6.259, 22.283], [3.962, 8.154, 19.603], [9.386, 8.05, 19.644], [9.36, 1.014, 21.796], [1.389, 4.51, 21.994], [9.4, 9.761, 23.747], [9.398, 2.762, 23.748], [9.313, 2.133, 15.396], [9.402, 6.259, 23.754], [7.865, 3.562, 19.466], [1.761, 9.912, 15.708], [1.773, 9.739, 17.707], [1.313, 6.488, 18.235], [6.638, 4.511, 21.993], [1.79, 5.858, 16.444], [1.876, 1.656, 14.299], [10.478, 2.612, 20.1], [4.11, 1.009, 21.798], [6.961, 6.259, 23.811], [4.151, 9.76, 23.756], [0.317, 0.66, 18.222], [1.382, 2.423, 18.463], [8.105, 1.01, 23.38], [6.542, 5.424, 17.936], [4.151, 6.257, 23.752], [8.11, 8.008, 23.382], [1.394, 8.009, 21.992], [2.856, 4.507, 23.382], [6.958, 2.761, 23.809], [6.641, 8.008, 21.994], [5.52, 2.76, 22.282], [6.96, 9.758, 23.809], [6.184, 3.272, 18.389], [9.014, 4.998, 14.812], [5.522, 9.758, 22.283], [5.564, 1.361, 18.14], [4.34, 4.2, 18.034], [0.271, 2.76, 22.279], [10.481, 9.72, 20.278], [8.108, 4.51, 23.382], [1.385, 1.008, 21.992], [9.317, 0.728, 19.592], [0.273, 6.26, 22.283], [6.298, 5.213, 15.116], [9.585, 4.48, 19.437], [4.116, 8.015, 21.801], [4.148, 2.759, 23.751], [5.225, 2.878, 20.187], [9.636, 6.198, 11.559], [9.856, 7.17, 13.276], [2.702, 6.998, 13.97], [7.524, 3.401, 16.691], [0.258, 8.271, 18.113], [8.334, 8.227, 14.298], [10.32, 0.423, 14.367], [8.322, 1.258, 17.823], [2.718, 2.536, 19.973], [6.627, 9.011, 11.969], [4.298, 1.813, 13.834], [1.541, 4.454, 18.81], [6.77, 9.832, 17.11], [0.537, 6.099, 14.812], [3.189, 4.036, 14.765], [4.086, 5.792, 15.695], [7.571, 3.407, 13.999]]}, "structure_after_r2SCAN": {"cell_angstrom": [10.5, 10.5, 29.0], "elements": "O Si O Si O O O Si Si Si Si O O O O O O O Si O O O O O O O O Si Si O O O Si Si Si Si O O O O O Si O Si Si O O Si O O O Si Si Si O O Si O O O O O O O O O O Si Si O O Si O O O O Hf O Hf O Hf O O O O O O O Hf O O O O Hf O Hf Hf Hf Hf Hf O O O O O O O O Hf Hf O O O O O O O O Hf Hf O O Hf O Hf O O Hf O Hf O Hf O O Hf O Hf O Hf Hf O Hf O O O Hg O O O O Hg La O O Hg O O La Hg O La La", "tags": "111000110111011110001100110111010010110011110001111000000001000001000001122112111111121221121221221122221211112111222112122222222112112122121122111111111111111111", "positions_angstrom": [[5.378, 5.191, 11.235], [2.911, 2.744, 13.789], [6.504, 2.846, 9.744], [8.991, 2.382, 6.291], [5.299, 9.043, 7.19], [9.316, 6.219, 5.205], [3.34, 9.25, 13.193], [8.662, 2.492, 16.771], [4.609, 7.704, 7.773], [1.825, 2.912, 10.93], [6.127, 6.57, 18.82], [1.746, 9.866, 9.679], [9.418, 9.768, 7.553], [8.873, 1.698, 12.644], [6.997, 5.446, 9.514], [1.363, 8.287, 11.785], [3.908, 5.613, 9.329], [3.86, 3.095, 8.078], [1.38, 1.75, 6.65], [6.755, 5.609, 5.198], [2.327, 3.406, 12.373], [4.942, 7.717, 9.446], [10.026, 8.776, 5.204], [5.055, 3.831, 5.939], [7.564, 6.796, 19.451], [8.585, 1.198, 9.994], [8.08, 2.36, 7.645], [2.682, 7.897, 12.671], [6.641, 4.3, 10.592], [9.868, 3.25, 17.523], [10.437, 7.407, 7.403], [9.382, 5.76, 17.69], [5.292, 5.45, 5.871], [2.692, 6.386, 6.222], [2.553, 0.696, 9.278], [8.342, 5.941, 8.831], [3.709, 7.098, 11.685], [9.653, 5.495, 9.649], [0.071, 2.704, 6.564], [8.96, 0.892, 5.587], [2.065, 3.995, 9.755], [0.716, 9.348, 10.776], [0.239, 2.54, 10.894], [9.589, 1.455, 11.255], [9.948, 10.167, 6.054], [8.339, 5.241, 7.39], [8.464, 3.611, 5.372], [7.414, 1.688, 8.966], [7.685, 4.117, 11.767], [10.446, 10.532, 11.579], [7.507, 7.651, 16.137], [4.161, 2.634, 6.556], [5.199, 0.071, 7.705], [8.218, 5.172, 5.771], [0.951, 0.298, 6.052], [2.693, 2.35, 5.885], [10.4, 7.28, 5.772], [2.547, 5.174, 7.315], [3.906, 0.121, 8.684], [10.114, 8.563, 9.904], [8.208, 7.57, 8.672], [5.4, 6.366, 7.238], [3.919, 6.022, 5.188], [6.625, 0.3, 8.413], [1.715, 1.569, 8.214], [2.724, 1.592, 10.596], [4.995, 1.237, 6.579], [9.597, 8.398, 8.402], [3.162, 4.442, 8.643], [3.12, 7.67, 7.116], [1.366, 6.71, 5.37], [4.574, 6.442, 10.501], [5.348, 7.84, 18.161], [1.478, 9.724, 23.621], [1.479, 6.226, 23.625], [-0.173, 6.276, 19.949], [3.249, 4.432, 19.63], [1.476, 2.723, 23.621], [3.29, 0.068, 14.689], [4.628, 9.85, 15.816], [3.92, 0.96, 19.365], [2.541, 6.376, 19.607], [4.996, 9.782, 19.967], [5.052, 6.076, 19.94], [2.58, 1.089, 17.571], [3.883, 4.476, 21.612], [2.579, 9.785, 19.349], [9.132, 4.482, 21.61], [2.629, 7.975, 23.197], [7.958, 9.591, 19.042], [2.593, 7.873, 17.624], [9.136, 7.974, 21.612], [8.09, 10.101, 14.981], [2.625, 0.974, 23.194], [6.404, 0.977, 21.808], [7.848, 5.764, 16.305], [0.043, 9.724, 22.092], [5.294, 6.226, 22.096], [3.724, 8.122, 19.441], [9.16, 8.032, 19.492], [9.129, 0.98, 21.609], [1.158, 4.476, 21.807], [9.169, 9.728, 23.56], [9.167, 2.728, 23.561], [9.138, 2.15, 15.282], [9.171, 6.226, 23.567], [7.605, 3.68, 19.256], [1.54, 9.816, 15.56], [1.519, 9.685, 17.577], [1.09, 6.441, 18.086], [6.408, 4.477, 21.806], [1.54, 5.724, 16.198], [1.764, 1.715, 14.361], [10.243, 2.582, 19.914], [3.879, 0.975, 21.611], [6.73, 6.225, 23.624], [3.92, 9.727, 23.569], [0.07, 0.644, 17.998], [1.169, 2.389, 18.272], [7.875, 0.976, 23.193], [6.25, 5.471, 17.623], [3.92, 6.223, 23.565], [7.879, 7.975, 23.195], [1.163, 7.975, 21.805], [2.625, 4.473, 23.195], [6.727, 2.728, 23.622], [6.41, 7.974, 21.807], [5.29, 2.727, 22.095], [6.729, 9.724, 23.622], [5.965, 3.239, 18.217], [9.232, 5.199, 14.845], [5.291, 9.725, 22.096], [5.334, 1.361, 17.932], [4.119, 4.204, 17.829], [0.04, 2.726, 22.092], [10.283, 9.695, 20.07], [7.877, 4.476, 23.195], [1.154, 0.975, 21.805], [9.112, 0.696, 19.448], [0.042, 6.227, 22.096], [6.411, 5.28, 14.83], [9.375, 4.439, 19.334], [3.885, 7.981, 21.614], [3.917, 2.725, 23.564], [4.996, 2.867, 19.97], [9.719, 6.178, 11.509], [9.785, 7.169, 13.239], [2.274, 6.899, 13.904], [7.367, 3.467, 16.494], [0.026, 8.217, 17.935], [7.634, 8.289, 13.966], [10.148, 0.36, 14.346], [8.057, 1.332, 17.718], [2.491, 2.491, 19.778], [6.97, 8.3, 11.339], [4.164, 1.688, 13.712], [1.354, 4.421, 18.61], [6.584, 9.86, 17.006], [0.432, 6.209, 14.602], [3.337, 3.997, 14.697], [4.141, 5.641, 15.817], [7.538, 3.36, 13.915]]}, "run_times": ["melt and quench of 2 cells with the learned potential PET-MAD, 64 runs (162 atoms): 2,483 to 5,645 s each on 4 vCPUs (AMD EPYC, Intel Xeon).", "r²SCAN relaxation, 117 runs (162 atoms): 129 to 1,489 s each on 16 vCPUs (AMD EPYC, Intel Xeon).", "HSE06 single point, 3 runs (162 atoms): 426 to 849 s each on 16 vCPUs (AMD EPYC, Intel Xeon)."]}